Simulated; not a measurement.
{"formula": "Y8SnAs3Te4", "space_group": "R-3m", "property": "optical response and colour of a metal", "method": {"name": "r²SCAN+rVV10", "program": "dft", "known_error": "In our tests on 21 metals, its reflectance near 633 nm missed the measured one by 4 percentage points in the median, but by 19 to 28 in copper, TiN and AuAl₂, and in an earlier test by 38 in VN."}, "notes": ["The spectrum is that of independent particles, without local fields or spin–orbit coupling. The free electrons' damping isn't calculated, but taken as 0.1 eV. The transitions between bands are smeared by 0.1 eV, and their lifetimes, which would smooth peaks and dips, are left out.", "A reflectance is a flat surface's at normal incidence, and the colour is that of its mirror reflection in daylight. They and ε are means over polarisations. The film is free-standing and has that mean ε, and the sunlight is AM1.5G. The sphere is far smaller than the wavelength, and a value for a range is a mean over photon energy.", "The lowest plasmon is taken as the first energy at which ε₁ rises through zero with an ε₂ under 2, or under 5 if that zero is sharp. The strongest peak of energy loss can lie far higher."], "structure": {"cell": {"a": 8.482, "c": 21.121}, "sites": [["Y", "6c", 0, 0, 0.2602], ["Y", "18h", 0.163, 0.837, 0.5917], ["Sn", "3a", 0, 0, 0], ["As", "9e", 0.5, 0, 0], ["Te", "3b", 0, 0, 0.5], ["Te", "9d", 0.5, 0, 0.5]], "relaxed_in": "r²SCAN+rVV10", "starting_structure": "a calculated one from the Alexandria database"}, "values": {"unscreened_plasma_energy_of_free_electrons_eV": 3.71, "least_unscreened_plasma_energy_over_polarisations_eV": 3.18, "polarisation_of_plasmon_and_onset": "across c", "lowest_plasmon_eV": 1.17, "interband_onset_eV": null, "width_of_clear_window_above_plasmon_eV": 0.0, "reflectance_percent": {"450 nm": 33, "550 nm": 27, "633 nm": 29, "650 nm": 29}, "permittivity_at_633_nm": {"ε1": 5.9, "ε2": 6.8}, "interband_ε2": {"0.5 eV": 3.6, "0.75 eV": 1.7, "1 eV": 2.7, "1.25 eV": 3.4, "1.5 eV": 6.0, "2 eV": 6.6, "3 eV": 8.3, "5 eV": 9.9}, "colour_CIELAB": {"L*": 60, "a*": 3, "b*": -6, "C*": 7}, "sunlight_absorbed_by_an_opaque_piece_percent": 63, "daylight_through_a_10_nm_film_percent": 53, "width_of_hyperbolic_range_eV": 0.0, "absorption_of_a_small_sphere_in_water_um2_per_um3": {"400 to 700 nm": 12, "700 to 1350 nm": 12}, "mean_interband_ε2_from_800_to_2500_nm": 3.2}, "ground_state": {"method": "r²SCAN+rVV10", "program": "dft", "energy_above_hull_meV_per_atom": 18, "magnetic_order": "none"}, "notes_on_the_results": {"notes": ["The free electrons' plasma energy is 3.71 eV (4.0 across c and 3.2 along c). The plasmon is given for light polarised across c, where the crystal conducts best. With the transitions between bands, the lowest plasmon lies at 1.17 eV, where that polarisation's ε₁ rises through zero and ε₂, with the free electrons' part, is 2.9. With such a loss a zero counts only if its width is under a fifth of its energy, and this one's width is 0.21 eV, which depends on the assumed damping. By axis, the lowest plasmons are: 1.17 eV across c and none under 8 eV (a zero at 0.87 eV is too damped) along c.", "Up to 8 eV, the mean ε₂ of the transitions between bands has a local peak of 10 at 4.8 eV. For light polarised across c, the ε₂ of the transitions between bands is already over 1 at 0.3 eV, the lowest energy that is looked at, so no onset is given. It is over 1 at the plasmon, so no clear window, in which it would stay under 1, opens there.", "Between 0.5 and 5 eV, a small sphere of it in water absorbs with its most prominent peak at 1.06 eV, where its cross-section for each volume is 28 μm² per μm³ and ε is −3.3 + 3.0i for the polarisation that absorbs most. By 5 eV that cross-section has risen further, to 42. The sphere's plasmon needs ε₁ near −3.5 and a small ε₂.", "From 5.63 eV to 5.98 eV, ε₁ is negative for one polarisation and positive for another, and that is the widest of several such stretches. But to count as hyperbolic it has to be larger in size than ε₂ in both, and no such range is 0.05 eV wide. Within that stretch it comes nearest at 5.78 eV, where ε is −0.53 + 8.9i across c and 0.50 + 8.5i along c."]}, "run_times": {"this_property": ["r²SCAN+rVV10 single point with independent-particle optics (16 atoms, 5×5×5 k-mesh, 267 bands, k·p interpolation between the k-points): 34 s on 16 vCPUs (AMD EPYC)."]}}